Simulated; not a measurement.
{"formula": "Ga4NbO8", "space_group": "C2/m", "property": "electric field gradients and quadrupole couplings", "method": {"name": "r²SCAN", "program": "dft", "known_error": "In our tests on 74 crystals, none a known magnet or with a U, 83 quadrupole couplings lay typically 10% from the measured ones, but small ones can be far off, and in four salts with nearly degenerate d orbitals Fe's Mössbauer splittings were mostly 1.6 to 3 times too large."}, "notes": ["The gradients are for atoms at rest. Vzz is the tensor's principal value of largest size. A coupling is the size of eQVzz/h, for the isotope's tabulated quadrupole moment Q (Stone, IAEA, INDC(NDS)-0833, 2021). A site's number counts its element's sites in the structure's order.", "The gradients are those of the magnetic state, whose order, uneven filling of the orbitals or slight distortion can give a site a gradient or an asymmetry that the structure's symmetry forbids. Where it makes a site's atoms differ, the largest is given. An NQR line leaves out the hyperfine field of that order, which would split it.", "The remaining notes are on the crystal's structure and ground state.", "r²SCAN can choose the wrong magnetic order, or give one to a crystal that really has none."], "caution": "The crystal's structure or ground state is in some doubt; see the notes after the results.", "values": {"sites": {"Ga1": {"Vzz_1e21_V_per_m2": -2.21, "asymmetry": 0.65, "Vzz_axis": "along b", "isotope": "69Ga", "quadrupole_coupling_size_MHz": 9.15, "highest_NQR_line_MHz": 4.88}, "Ga2": {"Vzz_1e21_V_per_m2": 3.33, "asymmetry": 0.44, "Vzz_axis": "towards a neighbouring O", "isotope": "69Ga", "quadrupole_coupling_size_MHz": 13.8, "highest_NQR_line_MHz": 7.1}, "Nb": {"Vzz_1e21_V_per_m2": -6.79, "asymmetry": 0.33, "isotope": "93Nb", "quadrupole_coupling_size_MHz": 52.5, "highest_NQR_line_MHz": 8.68}, "O1": {"Vzz_1e21_V_per_m2": -10.4, "asymmetry": 0.03, "isotope": "17O", "quadrupole_coupling_size_MHz": 6.46, "highest_NQR_line_MHz": 1.94}, "O2": {"Vzz_1e21_V_per_m2": -5.37, "asymmetry": 0.73, "isotope": "17O", "quadrupole_coupling_size_MHz": 3.32, "highest_NQR_line_MHz": 0.918}, "O3": {"Vzz_1e21_V_per_m2": 3.17, "asymmetry": 0.21, "isotope": "17O", "quadrupole_coupling_size_MHz": 1.96, "highest_NQR_line_MHz": 0.584}, "O4": {"Vzz_1e21_V_per_m2": 5.72, "asymmetry": 0.47, "isotope": "17O", "quadrupole_coupling_size_MHz": 3.54, "highest_NQR_line_MHz": 1.02}}}, "structure": {"cell": {"a": 12.414, "b": 3.01, "c": 9.788, "beta": 125.25}, "sites": [["Ga", "4i", 0.2363, 0, 0.6282], ["Ga", "4i", 0.4603, 0, 0.2903], ["Nb", "2a", 0, 0, 0], ["O", "4i", 0.1057, 0, 0.6777], ["O", "4i", 0.1705, 0, 0.2242], ["O", "4i", 0.3551, 0, 0.5445], ["O", "4i", 0.4372, 0, 0.089]], "relaxed_in": "r²SCAN", "starting_structure": "a calculated one, made by putting other elements into a structure from the Materials Project or the Crystallography Open Database and relaxing it with the learned potential PET-OMat"}, "ground_state": {"method": "r²SCAN", "program": "dft", "energy_above_hull_meV_per_atom": 32, "magnetic_order": "antiferromagnetic"}, "notes_on_the_results": {"notes": ["By Löwdin's projections, Ga1's p orbital along the axis of Vzz holds 0.42 electrons, and the two across it 0.42 each on average; Ga2's p orbital along the axis of Vzz holds 0.40 electrons, and the two across it 0.41 each on average. These counts move charge from anions to cations, so they compare only between sites with like neighbours, and to about 0.03 electron. In our tests an imbalance of under 0.2 electron followed the gradient poorly.", "The remaining notes are on the crystal's structure and ground state.", "In r²SCAN, a gap as narrow as this crystal's is often half the real one, or less."]}, "run_times": {"this_property": ["r²SCAN single point with electric field gradients (26 atoms, 320 k-points, spin-polarised): 2.2 min on 16 vCPUs (AMD EPYC).", "r²SCAN single point (26 atoms, 320 k-points, spin-polarised): 2.1 min on 16 vCPUs (AMD EPYC).", "Together these used 70 vCPU-minutes."]}}